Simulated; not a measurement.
{"formula": "RbLi2AsI6", "space_group": "R-3", "property": "electric field gradients and quadrupole couplings", "method": {"name": "r²SCAN+rVV10", "program": "dft", "known_error": "In our tests on 74 crystals, 83 quadrupole couplings of various elements lay typically 10% from the measured ones, and within 25% four times in five, though small ones can be far off."}, "notes": ["The gradients are for atoms at rest. Vzz is the tensor's principal value of largest size. A coupling is the size of eQVzz/h, for the isotope's tabulated quadrupole moment Q (Stone, IAEA, INDC(NDS)-0833, 2021).", "Spin–orbit coupling is left out, which can move the gradients at and beside I. In our tests it moved some heavy elements' by next to nothing, and Bi's in Bi₂Se₃ by over half.", "The remaining notes are on the crystal's structure and ground state.", "The gap of a halide in r²SCAN+rVV10 is typically 25 to 35% too narrow, by our tests.", "With spin–orbit coupling a gap in r²SCAN+rVV10 is usually too narrow, so it needn't be nearer the real one than the gap without."], "values": {"sites": {"Rb": {"Vzz_1e21_V_per_m2": -2.47, "asymmetry": 0.0, "isotope": "87Rb", "quadrupole_coupling_size_MHz": 7.97, "highest_NQR_line_MHz": 3.98}, "Li": {"Vzz_1e21_V_per_m2": 0.007, "asymmetry": 0.0, "isotope": "7Li", "quadrupole_coupling_size_MHz": 0.0065, "highest_NQR_line_MHz": 0.0033}, "As": {"Vzz_1e21_V_per_m2": 0.077, "asymmetry": 0.0, "isotope": "75As", "quadrupole_coupling_size_MHz": 0.576, "highest_NQR_line_MHz": 0.288}, "I": {"Vzz_1e21_V_per_m2": 42.7, "asymmetry": 0.07, "Vzz_axis": "towards a neighbouring As", "isotope": "127I", "quadrupole_coupling_size_MHz": 710, "highest_NQR_line_MHz": 213}}}, "structure": {"cell": {"a": 7.29, "c": 25.491}, "sites": [["Rb", "3a", 0, 0, 0], ["Li", "6c", 0, 0, 0.1666], ["As", "3b", 0, 0, 0.5], ["I", "18f", 0.0096, 0.3269, 0.4351]], "relaxed_in": "r²SCAN+rVV10", "starting_structure": "a calculated one from the Alexandria database"}, "ground_state": {"method": "r²SCAN+rVV10", "program": "dft", "energy_above_hull_meV_per_atom": 39, "magnetic_order": "none"}, "notes_on_the_results": {"notes": ["Among the atoms of I, Vzz lies along 3 different directions.", "By Löwdin's projections, I's p orbital along the axis of Vzz holds 1.58 electrons, and the two across it 1.92 each on average. These counts move charge from anions to cations, so they compare only between sites with like neighbours, and to about 0.03 electron. In our tests such counts followed large changes of a gradient, but not always those of about 10%."]}, "run_times": {"this_property": ["r²SCAN+rVV10 single point with electric field gradients (10 atoms, 100 k-points): 19 s on 4 vCPUs (AMD EPYC).", "r²SCAN+rVV10 single point (10 atoms, 100 k-points): 24 s on 4 vCPUs (AMD EPYC).", "Together these used 2.9 vCPU-minutes."]}}